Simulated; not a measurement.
{"formula": "Sc3RuCu2", "space_group": "P4/mmm", "property": "electric field gradients and quadrupole couplings", "method": {"name": "r²SCAN", "program": "dft", "known_error": "In our tests on 74 crystals, 83 quadrupole couplings of various elements lay typically 10% from the measured ones, and within 25% four times in five, though small ones can be far off."}, "notes": ["The gradients are for atoms at rest. Vzz is the tensor's principal value of largest size. A coupling is the size of eQVzz/h, for the isotope's tabulated quadrupole moment Q (Stone, IAEA, INDC(NDS)-0833, 2021). A site's number counts its element's sites in the structure's order."], "caution": "Some of these results are doubtful; see the notes after them.", "values": {"sites": {"Sc1": {"Vzz_1e21_V_per_m2": -0.22, "asymmetry": 0.0, "isotope": "45Sc", "quadrupole_coupling_size_MHz": 1.16, "highest_NQR_line_MHz": 0.248}, "Sc2": {"Vzz_1e21_V_per_m2": 0.32, "asymmetry": 0.0, "isotope": "45Sc", "quadrupole_coupling_size_MHz": 1.69, "highest_NQR_line_MHz": 0.362}, "Ru": {"Vzz_1e21_V_per_m2": 5.41, "asymmetry": 0.0, "isotope": "101Ru", "quadrupole_coupling_size_MHz": 60.1, "highest_NQR_line_MHz": 18.0}, "Cu": {"Vzz_1e21_V_per_m2": -0.87, "asymmetry": 0.0, "Vzz_axis": "along c", "isotope": "63Cu", "quadrupole_coupling_size_MHz": 4.64, "highest_NQR_line_MHz": 2.32}}}, "structure": {"cell": {"a": 3.221, "c": 9.697}, "sites": [["Sc", "1a", 0, 0, 0], ["Sc", "2g", 0, 0, 0.3409], ["Ru", "1d", 0.5, 0.5, 0.5], ["Cu", "2h", 0.5, 0.5, 0.1687]], "relaxed_in": "r²SCAN", "starting_structure": "a calculated one from the Alexandria database"}, "ground_state": {"method": "r²SCAN", "program": "dft", "energy_above_hull_meV_per_atom": 0, "magnetic_order": "none"}, "notes_on_the_results": {"notes": ["By Löwdin's projections, Cu's d orbitals hold 9.70 electrons, and dxy + dx²−y² − (dxz + dyz)/2 − dz² is 0.00, with z along the axis of Vzz. These counts move charge from anions to cations, so they compare only between sites with like neighbours, and to about 0.03 electron. A positive imbalance makes Vzz more positive, but uneven p orbitals, which aren't counted, often outweigh it.", "At Sc1, Sc2 and Ru, a coarser mesh of k-points may change the gradient by up to a quarter, or by 0.04 × 10²¹ V/m² where it is small."]}, "run_times": {"this_property": ["r²SCAN single point with electric field gradients (6 atoms, 3,888 k-points): 11 s on 16 vCPUs (AMD EPYC).", "r²SCAN single point with electric field gradients (6 atoms, 1,960 k-points): 20 s on 4 vCPUs (AMD EPYC).", "r²SCAN single point (6 atoms, 864 k-points): 16 s on 4 vCPUs (AMD EPYC).", "Together these used 5.3 vCPU-minutes."]}}